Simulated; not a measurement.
{"layers_of": "H", "formula": "H", "series": "Only the coverage changes.", "face": "HfN(100)", "about": "Part of a network of reactions for the thermal atomic layer deposition of HfN on itself. The slab was cut from the crystal at rev-vdW-DF2's lattice (a = 4.529 Å), and is 6.9 Å thick, with its lowest 50% of atoms held and Hf and N outermost. In rev-vdW-DF2 it had the lowest surface energy of 6 endings with the film's own formula, of 6 low-index faces that aren't polar, each in its smallest cell. In rev-vdW-DF2's tests of this slab with Cl, CO and an adatom, a finer k-mesh than the energies' moved an energy of adsorption by up to 0.02 eV (1.1%), a wider cell (where the site was the same) by 0.01 eV (0.6%), and more held layers by 0.07 eV (3.0%), where the percentages are of those energies' mean size. Its low work function can bring the program's warning of density in the vacuum, but 7.5 Å more vacuum moved the energies of NH₃, NH₂ and Br by at most 0.001 eV (0.1% of their binding). Vibrations are taken on a rigid slab, so by the reduced mass the stretch of a bond to one of its N, other than H's, can be a quarter or more too low.", "method": "Plane-wave PAW DFT in our DFT code. rev-vdW-DF2 made the structures and vibrations, from starts that learned potentials proposed, and r²SCAN+rVV10, optB88-vdW and RPBE are single points on those structures. optB88-vdW is close kin to rev-vdW-DF2, so their agreement shows little. RPBE has no dispersion, so it binds large fragments too weakly, to the slab and to each other. A star marks what is adsorbed. Energies are electronic, with no zero-point energy unless they say so. PET-MAD ran with D3 dispersion. The slab is Hf40N40, with its lowest 40 atoms held, in a cell of 1.03 nm² by 22.5 Å, with a dipole correction. Its k-mesh is 2×2 shifted for structures and 3×3 for energies, which are extrapolated from a Gaussian smearing of 0.2 eV. Each energy had a search for lower electronic states. rev-vdW-DF2's also tested for a magnet, and the other methods have spin only where it found one. Each layer is the lowest that was found with every copy whole and touching the slab, and with no atom of the slab over about 1.8 Å from its site. It has to repeat with the cell, so an order that doesn't fit is missed. Copies may not come within bonding distance, of about 1.25 single bonds, except by metal, Si or B atoms, or as bare P. Nothing here tests a layer against breaking up, or against a compound of the film.", "known_errors": ["Against 9 binding energies of H, O and small molecules on Ru, Rh and Ir, derived from measurements, the mean absolute error was 0.33 eV (29% of the mean size) in rev-vdW-DF2, 0.49 (43%) in r²SCAN+rVV10, 0.33 (29%) in optB88-vdW and 0.29 (25%) in RPBE. In rev-vdW-DF2, all of them were too strong. RPBE's error is mostly that of NH₃ and two alkanes, which it binds too weakly or not at all. In rev-vdW-DF2, 7 differences between them of over 0.2 eV (0.61 on average) were 25% off, and 100% had the right sign. So rev-vdW-DF2 missed our pass mark (0.2 eV and 25%, with differences under 50% off and 85% right in sign). Trends between faces are barely tested. No measured case had a halogen, a precursor or a large ligand, or was on Mo or a compound.", "Against the 7 densest layers seen in vacuum on Ru and Rh, the mean absolute error was 0.10 of a layer (17% of the mean size) in rev-vdW-DF2, 0.14 (23%) in r²SCAN+rVV10, 0.10 (17%) in optB88-vdW and 0.08 (14%) in RPBE. Ours end where one more molecule binds by under 30 kT, partly at assumed temperatures, and Cl's and Br's were 56% and 31% too dense in rev-vdW-DF2, though slow sticking may limit the measured ones. Against 2 measured falls of binding with coverage on Ru, the mean absolute error was 0.18 eV (41% of the mean size) in rev-vdW-DF2, 0.15 (34%) in r²SCAN+rVV10, 0.18 (40%) in optB88-vdW and 0.07 (16%) in RPBE. So rev-vdW-DF2 met our pass mark (20% in the layers, and 0.2 eV and 50% in the falls). No measured case was of a large ligand, or on Mo or a compound.", "For 42 random fragments and faces, a search twice as long from another seed differed by 0.010 eV a copy on average over 216 counts (4% of their mean change with coverage), and 0.24 at worst, where no atom of the slab had moved by over 0.8 Å. Where one had, it was 0.037 eV a copy on average over 69 counts (11% of their mean change with coverage), and 0.23 at worst.", "In 54 random cases with no spin in the narrower cells, VASP's r²SCAN+rVV10 gave the changes in a copy's mean energy with coverage within 0.011 eV of this program's on average (2.4% of their mean size), and 0.05 eV at worst."], "search": "At each count the learned potential PET-MAD began 64 to 96 relaxations, of ordered and random arrangements and of changes to the lowest. Another learned potential also ranked the lowest, with short anneals. DFT relaxed up to 4 of each count, and a lower one may exist.", "reaction": "½ H2(g) → H*", "how_to_read": "A further copy's energy is the mean for those added since the row before. Structures have z from the clean slab's highest atom. Only the last listed copy vibrates, with everything else still, and it needn't be a typical one.", "clean_face_in_rev-vdW-DF2": {"sides_Å": [[10.13, 0.0], [0.0, 10.13]], "repeats_of_its_smallest_cell": 10, "work_function_eV": 2.87, "highest_atoms_Å": "Hf 6.09 7.09 -2.32; Hf 7.10 4.05 -2.32; Hf 8.11 1.01 -2.32; Hf 3.05 6.08 -2.32; Hf 4.06 3.04 -2.32; Hf 5.07 0.00 -2.32; Hf 0.01 5.06 -2.32; Hf 1.02 2.03 -2.32; Hf 2.03 9.12 -2.32; Hf 9.12 8.10 -2.32; N 7.10 9.12 -2.30; N 8.11 6.08 -2.30; N 9.13 3.04 -2.30; N 4.06 8.10 -2.30; N 5.07 5.06 -2.30; N 6.09 2.03 -2.30; N 1.02 7.09 -2.30; N 2.03 4.05 -2.30; N 3.05 1.01 -2.30; N 0.01 0.00 -2.30; Hf 7.10 9.11 -0.14; Hf 8.11 6.08 -0.14; Hf 9.12 3.04 -0.14; Hf 4.06 8.10 -0.14; Hf 5.07 5.06 -0.14; Hf 6.09 2.02 -0.14; Hf 1.02 7.09 -0.14; Hf 2.03 4.05 -0.14; Hf 3.05 1.01 -0.14; Hf 0.01 0.00 -0.14; N 6.09 7.09 0.00; N 7.10 4.05 0.00; N 8.11 1.01 0.00; N 3.05 6.08 0.00; N 4.06 3.04 0.00; N 5.07 0.00 0.00; N 0.01 5.06 0.00; N 1.02 2.02 0.00; N 2.04 9.11 0.00; N 9.13 8.10 0.00"}, "layers": [{"copies": 1, "per_nm²": 1.0, "each_further_copy_eV": {"rev-vdW-DF2": -0.36, "r²SCAN+rVV10": -0.57, "optB88-vdW": -0.45, "RPBE": -0.36, "range": "0.21 eV, 48% of their mean size (0.21 eV without RPBE)", "signs": "agree"}, "in_rev-vdW-DF2": {"copies_by_their_bonds": {"H to 1 Hf": 1}, "bonds_to_the_slab_Å": {"H–Hf": "1.91"}, "mean_bader_charge_e": -0.6, "work_function_eV": 3.29, "largest_move_of_a_slab_atom_Å": 0.23, "the_last_copy's_wavenumbers_cm-1": "437 438 1489", "structure_Å": "H 9.13 3.04 1.99"}}, {"copies": 4, "per_nm²": 3.9, "each_further_copy_eV": {"rev-vdW-DF2": -0.24, "r²SCAN+rVV10": -0.43, "optB88-vdW": -0.33, "RPBE": -0.2, "range": "0.23 eV, 77% of their mean size (0.19 eV without RPBE)", "signs": "agree"}, "mean_of_all_copies_eV": {"rev-vdW-DF2": -0.27, "r²SCAN+rVV10": -0.47, "optB88-vdW": -0.36, "RPBE": -0.24}, "in_rev-vdW-DF2": {"copies_by_their_bonds": {"H to 1 Hf": 4}, "bonds_to_the_slab_Å": {"H–Hf": "1.88"}, "to_the_nearest_other_copy_Å": "4.52", "mean_bader_charge_e": -0.56, "work_function_eV": 4.91, "largest_move_of_a_slab_atom_Å": 0.24, "the_last_copy's_wavenumbers_cm-1": "404 406 1573", "structure_Å": "H 4.04 8.12 1.98; H 2.02 4.03 1.98; H 8.13 6.10 1.98; H 6.11 2.01 1.98"}}, {"copies": 8, "per_nm²": 7.8, "each_further_copy_eV": {"rev-vdW-DF2": -0.12, "r²SCAN+rVV10": -0.26, "optB88-vdW": -0.17, "RPBE": 0.0, "range": "0.26 eV, 189% of their mean size (0.14 eV without RPBE)", "signs": "too near zero to tell"}, "mean_of_all_copies_eV": {"rev-vdW-DF2": -0.2, "r²SCAN+rVV10": -0.37, "optB88-vdW": -0.27, "RPBE": -0.12}, "in_rev-vdW-DF2": {"copies_by_their_bonds": {"H to 2 Hf": 7, "H to 1 Hf": 1}, "bonds_to_the_slab_Å": {"H–Hf": "1.89 to 2.13"}, "to_the_nearest_other_copy_Å": "2.32 to 3.58", "mean_bader_charge_e": -0.52, "work_function_eV": 4.66, "largest_move_of_a_slab_atom_Å": 0.65, "the_last_copy_is_bonded": "H to 2 Hf", "the_last_copy's_wavenumbers_cm-1": "820 823 1134", "structure_Å": "H 4.47 6.74 1.48; H 7.14 9.09 1.96; H 2.61 2.33 1.61; H 7.50 2.56 1.56; H 10.53 3.53 1.70; H 3.62 4.59 1.63; H 8.52 4.78 1.52; H 1.46 5.77 1.60"}}, {"copies": 10, "per_nm²": 9.7, "each_further_copy_eV": {"rev-vdW-DF2": -0.41, "r²SCAN+rVV10": -0.55, "optB88-vdW": -0.46, "RPBE": -0.32, "range": "0.23 eV, 53% of their mean size (0.14 eV without RPBE)", "signs": "agree"}, "mean_of_all_copies_eV": {"rev-vdW-DF2": -0.24, "r²SCAN+rVV10": -0.4, "optB88-vdW": -0.31, "RPBE": -0.16}, "in_rev-vdW-DF2": {"copies_by_their_bonds": {"H to 2 Hf": 10}, "bonds_to_the_slab_Å": {"H–Hf": "2.01 to 2.10"}, "to_the_nearest_other_copy_Å": "2.25 to 2.41", "mean_bader_charge_e": -0.51, "work_function_eV": 4.67, "largest_move_of_a_slab_atom_Å": 0.64, "the_last_copy's_wavenumbers_cm-1": "837 1064 1155", "structure_Å": "H 2.44 2.69 1.58; H 1.34 0.47 1.62; H 8.76 9.66 1.62; H 2.39 7.48 1.58; H 6.59 0.57 1.62; H 7.71 7.41 1.59; H 3.52 9.60 1.72; H 4.62 6.38 1.57; H 5.61 8.57 1.71; H 4.57 1.56 1.62"}}, {"copies": 12, "per_nm²": 11.7, "each_further_copy_eV": {"rev-vdW-DF2": -0.24, "r²SCAN+rVV10": -0.4, "optB88-vdW": -0.32, "RPBE": -0.19, "range": "0.21 eV, 73% of their mean size (0.16 eV without RPBE)", "signs": "agree"}, "mean_of_all_copies_eV": {"rev-vdW-DF2": -0.24, "r²SCAN+rVV10": -0.4, "optB88-vdW": -0.31, "RPBE": -0.16}, "in_rev-vdW-DF2": {"copies_by_their_bonds": {"H to 2 Hf": 12}, "bonds_to_the_slab_Å": {"H–Hf": "2.00 to 2.11"}, "to_the_nearest_other_copy_Å": "2.23 to 2.41", "mean_bader_charge_e": -0.5, "work_function_eV": 4.95, "largest_move_of_a_slab_atom_Å": 0.66, "the_last_copy's_wavenumbers_cm-1": "846 1087 1161", "structure_Å": "H 2.47 2.62 1.62; H 1.34 0.47 1.63; H 9.69 6.53 1.59; H 8.77 9.68 1.61; H 2.53 7.49 1.68; H 6.59 0.59 1.63; H 7.67 7.54 1.63; H 3.53 9.61 1.72; H 4.66 6.37 1.57; H 5.61 8.59 1.71; H 1.60 5.33 1.57; H 4.57 1.55 1.62"}}, {"copies": 14, "per_nm²": 13.6, "each_further_copy_eV": {"rev-vdW-DF2": -0.23, "r²SCAN+rVV10": -0.37, "optB88-vdW": -0.31, "RPBE": -0.19, "range": "0.18 eV, 65% of their mean size (0.14 eV without RPBE)", "signs": "agree"}, "mean_of_all_copies_eV": {"rev-vdW-DF2": -0.24, "r²SCAN+rVV10": -0.4, "optB88-vdW": -0.31, "RPBE": -0.17}, "in_rev-vdW-DF2": {"copies_by_their_bonds": {"H to 2 Hf": 14}, "bonds_to_the_slab_Å": {"H–Hf": "1.99 to 2.13"}, "to_the_nearest_other_copy_Å": "2.18 to 2.42", "mean_bader_charge_e": -0.48, "work_function_eV": 5.32, "largest_move_of_a_slab_atom_Å": 0.66, "the_last_copy's_wavenumbers_cm-1": "841 1089 1188", "structure_Å": "H 7.67 2.57 1.61; H 9.76 6.57 1.68; H 8.85 9.72 1.60; H 2.51 7.51 1.69; H 6.61 0.53 1.71; H 5.59 3.60 1.66; H 7.66 7.62 1.73; H 3.53 9.65 1.64; H 4.62 6.50 1.68; H 5.59 8.60 1.72; H 1.62 5.28 1.55; H 8.68 4.50 1.61; H 6.64 5.57 1.65; H 4.49 1.51 1.64"}}, {"copies": 16, "per_nm²": 15.6, "each_further_copy_eV": {"rev-vdW-DF2": -0.23, "r²SCAN+rVV10": -0.39, "optB88-vdW": -0.32, "RPBE": -0.2, "range": "0.19 eV, 67% of their mean size (0.16 eV without RPBE)", "signs": "agree"}, "mean_of_all_copies_eV": {"rev-vdW-DF2": -0.24, "r²SCAN+rVV10": -0.4, "optB88-vdW": -0.31, "RPBE": -0.17}, "in_rev-vdW-DF2": {"copies_by_their_bonds": {"H to 2 Hf": 16}, "bonds_to_the_slab_Å": {"H–Hf": "1.98 to 2.04"}, "to_the_nearest_other_copy_Å": "2.23 to 2.27", "mean_bader_charge_e": -0.47, "work_function_eV": 5.73, "largest_move_of_a_slab_atom_Å": 0.68, "the_last_copy's_wavenumbers_cm-1": "818 1160 1232", "structure_Å": "H 8.51 9.59 1.71; H 5.64 8.64 1.70; H 3.53 9.73 1.71; H 9.60 1.58 1.70; H 7.59 7.56 1.69; H 2.58 2.47 1.70; H 8.65 4.45 1.71; H 3.66 4.59 1.71; H 6.53 5.54 1.70; H 0.49 8.62 1.74; H 4.58 6.62 1.69; H 1.49 0.52 1.69; H 0.55 3.53 1.69; H 2.55 7.63 1.74; H 9.62 6.55 1.74; H 1.56 5.56 1.74"}}, {"copies": 18, "per_nm²": 17.5, "each_further_copy_eV": {"rev-vdW-DF2": 0.14, "r²SCAN+rVV10": 0.09, "optB88-vdW": 0.18, "RPBE": 0.31, "range": "0.22 eV, 122% of their mean size (0.09 eV without RPBE)", "signs": "agree"}, "mean_of_all_copies_eV": {"rev-vdW-DF2": -0.2, "r²SCAN+rVV10": -0.34, "optB88-vdW": -0.26, "RPBE": -0.12}, "in_rev-vdW-DF2": {"copies_by_their_bonds": {"H to 2 Hf": 17, "H to 1 N": 1}, "bonds_to_the_slab_Å": {"H–Hf": "1.97 to 2.11", "H–N": "1.06"}, "to_the_nearest_other_copy_Å": "1.76 to 2.42", "mean_bader_charge_e": -0.42, "work_function_eV": 5.78, "largest_move_of_a_slab_atom_Å": 0.67, "the_last_copy_is_bonded": "H to 1 N", "the_last_copy's_wavenumbers_cm-1": "727 772 2703", "structure_Å": "H 6.52 5.54 1.70; H 3.64 4.59 1.70; H 2.56 2.47 1.69; H 6.49 0.76 1.61; H 4.55 6.61 1.69; H 8.65 4.50 1.70; H 1.56 5.56 1.72; H 9.63 1.60 1.68; H 3.51 9.72 1.69; H 7.57 7.59 1.71; H 5.55 8.67 1.75; H 8.58 9.66 1.70; H 0.56 3.54 1.68; H 2.53 7.61 1.73; H 1.50 0.53 1.67; H 9.62 6.57 1.69; H 0.49 8.62 1.68; H 9.14 8.09 0.89"}}, {"copies": 20, "per_nm²": 19.5, "each_further_copy_eV": {"rev-vdW-DF2": -0.03, "r²SCAN+rVV10": -0.19, "optB88-vdW": -0.14, "RPBE": -0.03, "range": "0.16 eV, of values near zero (0.16 eV without RPBE)", "signs": "too near zero to tell"}, "mean_of_all_copies_eV": {"rev-vdW-DF2": -0.18, "r²SCAN+rVV10": -0.33, "optB88-vdW": -0.24, "RPBE": -0.11}, "in_rev-vdW-DF2": {"copies_by_their_bonds": {"H to 2 Hf": 19, "H to 1 N": 1}, "bonds_to_the_slab_Å": {"H–Hf": "1.97 to 2.04", "H–N": "1.06"}, "to_the_nearest_other_copy_Å": "1.79 to 2.28", "mean_bader_charge_e": -0.42, "work_function_eV": 6.24, "largest_move_of_a_slab_atom_Å": 0.74, "the_last_copy_is_bonded": "H to 1 N", "the_last_copy's_wavenumbers_cm-1": "719 766 2650", "structure_Å": "H 7.53 2.49 1.74; H 4.67 1.54 1.74; H 6.49 5.55 1.74; H 3.62 4.61 1.74; H 2.56 2.54 1.79; H 6.60 0.49 1.70; H 4.55 6.61 1.71; H 8.59 4.54 1.79; H 1.55 5.57 1.77; H 9.64 1.51 1.78; H 3.58 9.64 1.77; H 7.59 7.57 1.72; H 5.58 8.62 1.75; H 8.61 9.61 1.71; H 0.52 3.53 1.79; H 2.55 7.59 1.76; H 1.54 0.52 1.77; H 9.62 6.57 1.73; H 0.52 8.60 1.72; H 9.14 8.10 0.90"}}, {"copies": 24, "per_nm²": 23.4, "each_further_copy_eV": {"rev-vdW-DF2": 0.22, "r²SCAN+rVV10": 0.21, "optB88-vdW": 0.33, "RPBE": 0.47, "range": "0.26 eV, 85% of their mean size (0.12 eV without RPBE)", "signs": "agree"}, "mean_of_all_copies_eV": {"rev-vdW-DF2": -0.11, "r²SCAN+rVV10": -0.24, "optB88-vdW": -0.15, "RPBE": -0.01}, "in_rev-vdW-DF2": {"copies_by_their_bonds": {"H to 2 Hf": 20, "H to 1 Hf and 1 N": 4}, "bonds_to_the_slab_Å": {"H–Hf": "1.97 to 2.32", "H–N": "1.06"}, "to_the_nearest_other_copy_Å": "1.73 to 2.26", "mean_bader_charge_e": -0.32, "work_function_eV": 5.93, "largest_move_of_a_slab_atom_Å": 0.62, "the_last_copy_is_bonded": "H to 1 Hf and 1 N", "the_last_copy's_wavenumbers_cm-1": "729 797 2680", "structure_Å": "H 4.57 6.57 1.68; H 3.55 4.57 1.67; H 2.54 7.60 1.72; H 1.53 5.58 1.71; H 6.12 7.13 0.87; H 4.02 3.00 0.87; H 5.58 8.61 1.68; H 6.60 5.56 1.67; H 5.58 3.56 1.68; H 3.55 9.61 1.71; H 2.54 2.53 1.64; H 0.52 3.55 1.68; H 0.51 8.62 1.68; H 9.63 6.58 1.68; H 1.06 2.07 0.87; H 7.61 7.60 1.64; H 4.57 1.52 1.68; H 1.53 0.50 1.67; H 8.62 4.55 1.71; H 6.59 0.52 1.71; H 7.61 2.53 1.72; H 8.61 9.63 1.67; H 9.63 1.50 1.68; H 9.09 8.06 0.87"}}], "denser_layers": "The search stopped at our limit of 24 copies a nm². The last rows may lie past any real saturation.", "unevenness": "In rev-vdW-DF2 these counts lie above patches of a thinner and a denser layer: 8 (0.41 eV a cell). Either the copies gather into islands, or the cell or the search missed a lower arrangement.", "whether_the_methods_agree_on_further_copies": {"margin_eV": 0.05, "on_each_member's_sign": {"agree": 8, "disagree": 0, "too_close_to_tell": 2}, "on_each_pair's_order": {"agree": 37, "disagree": 0, "too_close_to_tell": 8}}, "run_times": ["a search for a fragment's layers with the learned potential PET-MAD (104 atoms): 3,017 s on 16 vCPUs (Intel Xeon).", "anneals by molecular dynamics, and relaxations with a learned potential, and not DFT, 10 runs (81 to 104 atoms): 101 to 149 s each on one shared H100.", "relaxations with a learned potential, and not DFT, 10 runs (81 to 104 atoms): 1 to 2 s each on one shared H100.", "rev-vdW-DF2 relaxation of a slab in our DFT code, 40 runs (80 to 104 atoms): 41 to 392 s each on 16 vCPUs (AMD EPYC, Intel Xeon).", "rev-vdW-DF2 single point on a slab in our DFT code, with a search for lower electronic states, 12 runs (80 to 104 atoms): 29 to 1,694 s each on 16 vCPUs (AMD EPYC, Intel Xeon).", "r²SCAN+rVV10 single point on a slab in our DFT code, with a search for lower electronic states, 11 runs (80 to 104 atoms): 164 to 640 s each on 16 vCPUs (AMD EPYC, Intel Xeon).", "optB88-vdW single point on a slab in our DFT code, with a search for lower electronic states, 11 runs (80 to 104 atoms): 70 to 177 s each on 16 vCPUs (AMD EPYC, Intel Xeon).", "RPBE single point on a slab in our DFT code, with a search for lower electronic states, 11 runs (80 to 104 atoms): 51 to 105 s each on 16 vCPUs (AMD EPYC, Intel Xeon).", "rev-vdW-DF2 force constants of an adsorbate by finite differences in our DFT code, 10 runs (81 to 104 atoms): 98 to 386 s each on 16 vCPUs (AMD EPYC, Intel Xeon)."]}